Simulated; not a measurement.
{"material": "amorphous SiO₂/largely crystalline HfO₂ with an oxide layer of 50% La and 50% Pa", "family": "dipole layers between amorphous silica and largely crystalline hafnia", "design": {"dopant": "La", "codopant": "Pa", "share": 50}, "added_cations_1e14_per_cm2": {"La": 3.63, "Pa": 3.63}, "method": "Learned potentials made this structure. NEP89 quenched the two films, and PET-MAD relaxed them, and then, with every mass set to 25 u, melted the middle of the stack at 5000 K, held it at 3200 K for 4.5 ps, cooled it to 1400 K in 9 ps and then to 100 K, and relaxed it. r²SCAN at 500 eV (PAW, Γ point, dipole correction) then relaxed it for up to 12 steps, towards 0.12 eV/Å. Atoms tagged 0 stayed where the potentials put them, and those tagged 2 moved as one body. The undoped stacks' and crystalline oxides' values were calculated beforehand in the DFT code, with the same PAW files. A threshold shift is the vacuum step of a blank, which is the same stack with a layer of HfO₂, less this stack's.", "check_against_measurements": "This method missed its check: for six elements, differences between mean shifts were 0.32 V off, where 0.25 was allowed and predicting no change gives 0.44. That supports a large change's direction, and not its size. The other quantities are unchecked. No measured shift was compared for Pa.", "limits": "There is no silicon channel, gate metal or fixed charge, and the layer was put at the interface by hand. The potentials have no explicit long-range electrostatics. PET-MAD's energies favour large dipoles more than r²SCAN's do, so it probably exaggerates differences between layers. The slab's free faces can set its gap. The melt's height is fixed by an assumed volume for each oxide, which the added thickness mostly repeats.", "note": "This is one small glass. Its step scatters from glass to glass by 0.6 to 1.2 V, depending on the layer, so only the mean of many is a prediction. A state's shares are as the DFT code divides it among the atoms, and another division would give other shares.", "zero_of_the_shifts": "The blank only adds HfO₂ to HfO₂, which should shift nothing, yet its vacuum step lies 0.26 ± 0.05 V from that of the stack with no layer, for an unknown cause. So the zero of these shifts is unsure by about that much, and those from the blank were mostly more negative than the measured ones.", "threshold_shift_of_all_cells_V": {"mean": -0.387, "standard_error": 0.07, "cells": 128, "mean_from_the_stack_with_no_layer": -0.122}, "r2SCAN": {"vacuum_step_hafnia_less_silica_eV": -1.35, "slab_gap_eV": 2.66, "highest_filled_state_shares": {"O": 0.92, "Si": 0.01, "Hf": 0.01, "Pa": 0.04, "La": 0.03}, "lowest_empty_state_shares": {"O": 0.1, "Si": 0.0, "Hf": 0.0, "Pa": 0.89, "La": 0.0}, "threshold_shift_V": -0.078, "largest_force_left_eV_per_angstrom": 0.992, "dopants": {"La": {"effective_coordination_number": 6.36, "oxygen_bond_angstrom": 2.459, "share_of_its_oxygens_on_Si": 0.41, "share_of_its_oxygens_on_Hf": 0.36}, "Pa": {"effective_coordination_number": 5.31, "oxygen_bond_angstrom": 2.188, "share_of_its_oxygens_on_Si": 0.32, "share_of_its_oxygens_on_Hf": 0.37}}, "Si_O_Si_bridges": 43, "oxygens_on_one_Si": 10, "O_O_bonds": 0}, "structure_from_the_learned_potentials": {"cell_angstrom": [10.5, 10.5, 30.0], "elements": "O Si Si Si O O O Si O O O Si Si O Si O Si Si Si O Si O O Si O O O Si Si O O O O O Si O O Si O O Si O O O O Si O O Si O O O O Si O Si O O O Si Si O O Si O O O O O O O O O O O O O O O Hf O O O Hf O O O Hf O O Hf O Hf O O O O Hf O O O Hf O O Hf O O Hf Hf Hf O O O Hf O Hf O O O O O Hf Hf Hf Hf O O O Hf Hf O O Hf O O O Hf Hf Hf O Hf O O O O Pa O Pa O O Pa O O O O La O O O O O Pa O La La O O La", "tags": "001111000001101110010001101001100011101001111100110101001111100011011110122121111112121212212111211222211221211221212212121221111222122211212221111111111111111111111111", "positions_angstrom": [[3.377, 3.662, 6.106], [4.443, 4.417, 7.09], [7.245, 6.714, 9.215], [1.288, 6.122, 14.026], [6.81, 5.916, 10.529], [0.331, 4.016, 12.263], [4.053, 10.207, 8.555], [3.452, 9.07, 7.552], [10.32, 10.194, 5.92], [0.429, 7.787, 7.203], [9.6, 4.135, 7.418], [6.368, 0.285, 12.121], [4.079, 0.428, 10.014], [0.727, 4.237, 5.462], [6.671, 4.658, 11.519], [2.94, 10.358, 10.985], [0.103, 7.294, 11.405], [1.226, 7.245, 8.552], [0.24, 4.218, 8.536], [2.24, 4.711, 13.689], [5.361, 7.169, 7.034], [0.87, 9.965, 8.375], [9.397, 2.346, 5.429], [8.559, 9.142, 10.71], [0.774, 1.199, 10.294], [4.699, 8.564, 6.648], [8.144, 3.307, 14.401], [9.644, 3.925, 5.831], [10.428, 0.563, 9.05], [1.625, 9.214, 17.156], [9.128, 10.362, 9.781], [4.219, 6.012, 6.967], [7.773, 5.666, 8.062], [6.551, 6.678, 6.042], [1.676, 0.704, 11.587], [5.466, 3.729, 10.934], [10.091, 3.68, 9.868], [0.819, 9.331, 6.875], [3.307, 10.139, 15.033], [2.749, 7.837, 8.39], [1.814, 3.294, 6.309], [8.178, 7.966, 9.634], [1.09, 10.227, 12.671], [6.082, 4.29, 15.729], [5.44, 10.488, 13.433], [1.923, 3.722, 12.346], [6.019, 4.172, 6.698], [0.948, 5.666, 8.648], [8.356, 1.826, 13.656], [3.702, 1.98, 9.908], [9.992, 1.498, 7.796], [9.613, 8.505, 11.769], [1.41, 1.772, 5.899], [4.054, 3.515, 10.15], [2.364, 9.515, 6.424], [7.235, 5.285, 6.552], [1.099, 6.889, 12.608], [2.138, 2.106, 12.465], [0.823, 7.748, 10.037], [9.656, 4.4, 11.237], [4.787, 0.251, 14.947], [4.112, 3.984, 8.615], [5.928, 7.349, 8.562], [10.37, 1.303, 6.215], [9.664, 6.0, 11.097], [8.154, 3.946, 11.58], [1.483, 3.366, 7.907], [7.375, 9.56, 11.74], [5.51, 0.396, 10.753], [4.657, 5.927, 17.074], [2.858, 4.184, 11.076], [8.346, 4.826, 5.436], [8.57, 3.809, 20.493], [3.343, 5.181, 22.754], [10.342, 10.43, 22.75], [6.762, 3.999, 18.683], [6.841, 7.708, 22.563], [8.632, 6.509, 20.823], [1.522, 6.532, 20.907], [3.372, 7.925, 20.48], [3.342, 3.983, 18.649], [10.355, 5.733, 14.747], [10.394, 3.939, 18.758], [10.342, 3.707, 24.139], [1.604, 1.261, 20.855], [8.591, 2.413, 24.511], [8.293, 10.437, 17.185], [1.592, 1.044, 23.033], [10.219, 9.126, 18.795], [5.091, 7.666, 24.519], [3.343, 3.706, 24.136], [5.088, 9.095, 20.862], [5.094, 1.043, 23.033], [8.598, 9.037, 20.719], [1.617, 3.776, 20.608], [4.966, 1.761, 15.536], [3.341, 2.455, 22.55], [5.066, 5.372, 19.022], [1.619, 9.056, 20.503], [1.596, 4.854, 24.57], [3.342, 10.428, 22.747], [8.592, 6.299, 23.05], [1.591, 2.413, 24.504], [8.634, 4.864, 16.889], [8.491, 5.22, 19.022], [8.592, 10.11, 24.567], [10.343, 5.183, 22.758], [6.853, 7.89, 20.458], [10.341, 8.963, 24.146], [8.594, 10.429, 19.209], [8.64, 7.591, 16.891], [5.092, 2.412, 24.505], [10.335, 2.458, 22.552], [1.63, 5.229, 19.183], [5.093, 4.852, 24.569], [10.305, 7.853, 20.452], [10.333, 7.71, 22.564], [8.589, 7.667, 24.525], [6.852, 6.505, 18.956], [6.841, 2.456, 22.551], [9.498, 2.154, 16.477], [8.592, 1.046, 23.036], [6.793, 2.741, 20.402], [5.094, 6.295, 23.047], [6.844, 3.705, 24.138], [6.764, 9.296, 18.976], [1.442, 5.315, 17.066], [10.015, 9.027, 15.254], [5.123, 10.468, 19.392], [3.342, 8.962, 24.142], [6.844, 5.182, 22.755], [1.593, 10.108, 24.564], [10.365, 2.584, 20.389], [5.091, 10.108, 24.565], [1.589, 7.667, 24.517], [8.594, 4.854, 24.571], [1.61, 10.41, 19.047], [3.333, 2.641, 20.365], [6.842, 8.961, 24.145], [8.587, 1.299, 20.831], [1.592, 6.296, 23.047], [6.843, 10.428, 22.75], [3.34, 7.706, 22.562], [5.072, 6.558, 20.826], [10.385, 6.517, 18.849], [0.055, 3.78, 16.364], [7.048, 7.408, 14.701], [7.8, 9.202, 15.626], [3.208, 6.578, 19.012], [6.389, 5.167, 13.015], [7.537, 5.354, 14.833], [5.046, 3.829, 20.542], [5.611, 9.723, 16.021], [10.429, 1.137, 18.941], [9.907, 1.652, 13.505], [3.718, 3.96, 16.086], [5.082, 1.32, 20.915], [1.756, 2.657, 15.879], [7.296, 1.591, 12.417], [6.739, 1.337, 18.908], [3.346, 1.166, 18.925], [0.177, 7.702, 16.78], [7.76, 0.728, 14.744], [7.15, 2.265, 16.639], [1.004, 0.466, 14.727], [2.042, 7.069, 15.113], [3.655, 9.169, 18.765], [3.776, 8.088, 16.552]]}, "structure_after_r2SCAN": {"cell_angstrom": [10.5, 10.5, 30.0], "elements": "O Si Si Si O O O Si O O O Si Si O Si O Si Si Si O Si O O Si O O O Si Si O O O O O Si O O Si O O Si O O O O Si O O Si O O O O Si O Si O O O Si Si O O Si O O O O O O O O O O O O O O O Hf O O O Hf O O O Hf O O Hf O Hf O O O O Hf O O O Hf O O Hf O O Hf Hf Hf O O O Hf O Hf O O O O O Hf Hf Hf Hf O O O Hf Hf O O Hf O O O Hf Hf Hf O Hf O O O O Pa O Pa O O Pa O O O O La O O O O O Pa O La La O O La", "tags": "001111000001101110010001101001100011101001111100110101001111100011011110122121111112121212212111211222211221211221212212121221111222122211212221111111111111111111111111", "positions_angstrom": [[3.377, 3.662, 6.106], [4.443, 4.417, 7.09], [7.231, 6.687, 9.224], [1.176, 5.781, 13.906], [6.812, 5.863, 10.536], [0.263, 3.823, 12.194], [4.053, 10.207, 8.555], [3.452, 9.07, 7.552], [10.32, 10.194, 5.92], [0.429, 7.787, 7.203], [9.6, 4.135, 7.418], [6.369, 0.143, 11.984], [4.094, 0.402, 9.998], [0.727, 4.237, 5.462], [6.628, 4.632, 11.578], [2.982, 10.312, 10.991], [0.102, 7.156, 11.364], [1.226, 7.245, 8.552], [0.24, 4.218, 8.536], [2.165, 4.43, 13.62], [5.361, 7.169, 7.034], [0.87, 9.965, 8.375], [9.397, 2.346, 5.429], [8.621, 9.047, 10.694], [0.825, 1.231, 10.224], [4.699, 8.564, 6.648], [7.907, 3.018, 14.451], [9.644, 3.925, 5.831], [10.428, 0.563, 9.05], [1.333, 8.692, 16.754], [9.183, 10.312, 9.832], [4.219, 6.012, 6.967], [7.773, 5.666, 8.062], [6.551, 6.678, 6.042], [1.663, 0.621, 11.502], [5.392, 3.742, 10.992], [10.037, 3.613, 9.814], [0.819, 9.331, 6.875], [3.163, 9.442, 14.584], [2.749, 7.837, 8.39], [1.814, 3.294, 6.309], [8.215, 7.908, 9.608], [0.917, 10.126, 12.45], [5.612, 3.472, 15.502], [5.377, 10.174, 13.192], [1.858, 3.536, 12.232], [6.019, 4.172, 6.698], [0.948, 5.666, 8.648], [8.228, 1.657, 13.607], [3.737, 1.951, 9.911], [9.992, 1.498, 7.796], [9.587, 8.326, 11.793], [1.41, 1.772, 5.899], [4.038, 3.495, 10.137], [2.364, 9.515, 6.424], [7.235, 5.285, 6.552], [1.105, 6.655, 12.535], [2.151, 1.957, 12.406], [0.818, 7.73, 10.043], [9.587, 4.292, 11.194], [4.503, -0.179, 14.584], [4.112, 3.984, 8.615], [5.928, 7.349, 8.562], [10.37, 1.303, 6.215], [9.663, 5.882, 11.012], [8.089, 3.861, 11.564], [1.483, 3.366, 7.907], [7.402, 9.424, 11.705], [5.579, 0.306, 10.6], [4.787, 5.437, 16.662], [2.756, 4.098, 10.995], [8.346, 4.826, 5.436], [8.334, 2.994, 20.201], [3.107, 4.373, 22.35], [10.106, 9.622, 22.347], [6.54, 3.236, 18.354], [6.606, 6.9, 22.16], [8.426, 5.723, 20.458], [1.305, 5.755, 20.48], [3.11, 7.124, 20.058], [3.196, 3.252, 18.249], [10.234, 5.422, 14.571], [10.122, 3.23, 18.449], [10.107, 2.899, 23.736], [1.394, 0.481, 20.465], [8.355, 1.605, 24.107], [8.018, 9.657, 16.76], [1.356, 0.235, 22.63], [9.872, 8.292, 18.309], [4.855, 6.857, 24.116], [3.107, 2.897, 23.733], [4.834, 8.297, 20.472], [4.858, 0.234, 22.63], [8.365, 8.268, 20.312], [1.413, 2.99, 20.167], [4.339, 1.338, 15.05], [3.105, 1.646, 22.146], [4.862, 4.605, 18.717], [1.357, 8.263, 20.02], [1.36, 4.045, 24.167], [3.106, 9.619, 22.344], [8.356, 5.491, 22.647], [1.356, 1.605, 24.101], [8.352, 4.378, 16.674], [8.314, 4.427, 18.758], [8.357, 9.302, 24.164], [10.107, 4.375, 22.354], [6.62, 7.131, 20.074], [10.105, 8.154, 23.742], [8.333, 9.673, 18.802], [8.239, 6.929, 16.141], [4.856, 1.604, 24.102], [10.099, 1.65, 22.149], [1.378, 4.456, 18.734], [4.857, 4.044, 24.166], [10.074, 7.085, 20.037], [10.097, 6.901, 22.161], [8.354, 6.858, 24.122], [6.654, 5.741, 18.612], [6.605, 1.648, 22.147], [8.984, 1.667, 16.545], [8.356, 0.238, 22.632], [6.57, 1.949, 20.043], [4.858, 5.486, 22.644], [6.608, 2.897, 23.735], [6.511, 8.514, 18.585], [1.197, 4.483, 16.676], [9.78, 8.462, 14.914], [4.888, 9.685, 19.024], [3.106, 8.153, 23.739], [6.608, 4.373, 22.352], [1.358, 9.3, 24.161], [10.138, 1.806, 19.992], [4.855, 9.3, 24.162], [1.354, 6.858, 24.114], [8.358, 4.046, 24.168], [1.403, 9.688, 18.616], [3.107, 1.871, 19.982], [6.606, 8.152, 23.742], [8.339, 0.499, 20.437], [1.356, 5.487, 22.644], [6.607, 9.62, 22.347], [3.104, 6.898, 22.159], [4.835, 5.77, 20.432], [10.148, 5.798, 18.422], [-0.455, 3.138, 15.859], [6.043, 7.169, 14.818], [7.493, 8.719, 15.086], [3.023, 5.796, 18.558], [6.386, 5.097, 13.086], [6.73, 5.083, 15.242], [4.82, 3.06, 20.197], [5.452, 9.644, 15.805], [10.185, 0.317, 18.593], [9.813, 1.603, 13.674], [3.209, 3.282, 15.787], [4.842, 0.532, 20.528], [1.289, 1.933, 15.686], [7.259, 1.471, 12.297], [6.503, 0.541, 18.557], [3.125, 0.409, 18.523], [-0.167, 7.083, 16.399], [7.712, 0.326, 14.443], [6.681, 1.54, 16.344], [0.863, -0.159, 14.621], [1.879, 6.67, 15.057], [3.424, 8.406, 18.372], [3.738, 7.586, 16.117]]}, "run_times": ["melt and quench of 2 cells with the learned potential PET-MAD, 64 runs (168 atoms): 1,933 to 6,230 s each on 4 vCPUs (AMD EPYC, Intel Xeon).", "r²SCAN relaxation, 128 runs (168 atoms): 371 to 2,107 s each on 16 vCPUs (AMD EPYC, Intel Xeon).", "HSE06 single point, 4 runs (168 atoms): 621 to 896 s each on 16 vCPUs (AMD EPYC, Intel Xeon)."]}